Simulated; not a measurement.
{"formula": "FeCH3PO3·H2O", "space_group": "P2_1", "property": "dielectric response", "method": {"name": "r²SCAN+rVV10 finite displacements for the vibrations and the Born charges, by forces and Berry phases, and HSE06 perturbation theory for the electronic permittivity, at 0 K, in its magnetic order and averaged over that order's domains", "program": "dft", "known_error": "In our tests of this method on magnetic insulators in which HSE06 gave a value, most of them with a U, the electronic permittivity was typically 5% from the measured one (12 crystals, whose mean errors reached 10%), and the static one typically 7% (15, many measured at room temperature, whose mean errors reached 21%), but no tested crystal was molecular or hydrogen-bonded or was made of layers or chains."}, "notes": ["Perturbation theory here doesn't take r²SCAN with spin, so the electronic permittivity is HSE06's, on the same structure.", "Harmonic stretches of bonds to H lie several per cent above the real ones.", "Any group that turns in the real crystal, and would add to the static permittivity, is held here in one orientation.", "The indices and the reflectance, at normal incidence, hold well below the gap and above the vibrations, and the polarisability is by Clausius and Mossotti's relation. A single permittivity is a mean over directions, and the single index and the reflectance follow from the mean electronic permittivity. The principal indices are listed lowest first, and the birefringence is their spread.", "Tensors have x along a and y in the plane of a and b, and a Born tensor is that of the atom at its site's listed position, with a row for each direction of the field. An element's sites are numbered in the structure's order.", "The listed frequencies are harmonic, at Γ and transverse, with each degenerate set given once. Stability away from Γ wasn't calculated.", "The static permittivity is for a cell that keeps its shape, so it leaves out any part from a piezoelectric strain.", "The remaining notes are on the crystal's structure and ground state.", "Without a U, the gap in r²SCAN+rVV10 of a compound with moments on an open d shell can be several times too narrow.", "r²SCAN+rVV10 can choose the wrong magnetic order, or give one to a crystal that really has none."], "caution": "Some of these results are doubtful; see the notes after them.", "values": {"static_permittivity": 5.0, "electronic_permittivity": 2.51, "ionic_permittivity": 2.49, "refractive_index": 1.58, "principal_refractive_indices": [1.562, 1.589, 1.604], "birefringence": 0.042, "reflectance_below_the_gap": 0.051, "electronic_polarisability_Å3_per_formula_unit": 9.25, "static_permittivity_tensor": [[5.96, 0, 0.05], [0, 5.39, 0], [0.05, 0, 3.64]], "electronic_permittivity_tensor": [[2.52, 0, -0.01], [0, 2.57, 0], [-0.01, 0, 2.44]], "born_charges_e": [{"site": "Fe", "mean": 2.18, "tensor": [[2.4, -0.18, -0.17], [-0.19, 2.38, 0.06], [-0.16, 0.14, 1.77]]}, {"site": "H1", "mean": 0.05, "tensor": [[-0.02, 0.03, 0.09], [0.03, 0.1, -0.02], [0.06, -0.01, 0.07]]}, {"site": "H2", "mean": 0.52, "tensor": [[0.73, -0.01, -0.05], [0.04, 0.46, 0.05], [-0.05, 0.03, 0.38]]}, {"site": "H3", "mean": 0.05, "tensor": [[0.12, 0, 0], [0, -0.06, 0.12], [0, 0.09, 0.11]]}, {"site": "H4", "mean": 0.54, "tensor": [[0.63, 0.22, 0.07], [0.2, 0.65, 0.11], [0.04, 0.07, 0.36]]}, {"site": "H5", "mean": 0.05, "tensor": [[0.02, -0.04, -0.08], [-0.03, 0.09, -0.05], [-0.06, -0.03, 0.05]]}, {"site": "C", "mean": -0.44, "tensor": [[-0.29, 0, 0.03], [-0.02, -0.33, 0.07], [0.02, 0.11, -0.7]]}, {"site": "P", "mean": 3.14, "tensor": [[3.17, -0.13, -0.02], [0.07, 3.39, 0.28], [-0.02, 0.08, 2.85]]}, {"site": "O1", "mean": -1.73, "tensor": [[-2.08, -0.05, -0.45], [-0.04, -1.7, -0.4], [-0.38, -0.25, -1.4]]}, {"site": "O2", "mean": -0.98, "tensor": [[-1.07, -0.04, -0.02], [-0.11, -0.93, 0.19], [0.02, 0.16, -0.94]]}, {"site": "O3", "mean": -1.62, "tensor": [[-1.17, 0.14, 0.03], [0.08, -2.44, 0.44], [0.02, 0.37, -1.24]]}, {"site": "O4", "mean": -1.78, "tensor": [[-2.43, 0.13, 0.58], [0.07, -1.6, -0.19], [0.5, -0.14, -1.3]]}], "infrared_active_frequencies_cm-1": [88, 96, 112, 125, 126, 136, 143, 159, 172, 181, 185, 191, 205, 216, 222, 225, 241, 245, 259, 262, 290, 293, 303, 324, 340, 361, 366, 384, 394, 473, 478, 503, 507, 548, 574, 705, 718, 762, 768, 769, 783, 868, 878, 887, 898, 953, 965, 976, 994, 1095, 1108, 1287, 1311, 1428, 1439, 1450, 1457, 1579, 1585, 3035, 3036, 3127, 3128, 3133, 3133, 3564, 3566, 3647, 3647], "permittivity_that_each_adds": [0.02, 0.03, 0.0, 0.03, 0.1, 0.01, 0.04, 0.04, 0.12, 0.26, 0.09, 0.05, 0.02, 0.19, 0.11, 0.14, 0.07, 0.04, 0.0, 0.0, 0.09, 0.0, 0.08, 0.0, 0.07, 0.06, 0.0, 0.0, 0.08, 0.0, 0.04, 0.11, 0.01, 0.08, 0.0, 0.07, 0.0, 0.02, 0.01, 0.0, 0.0, 0.0, 0.0, 0.01, 0.0, 0.1, 0.1, 0.0, 0.01, 0.1, 0.0, 0.0, 0.01, 0.0, 0.0, 0.0, 0.0, 0.01, 0.0, 0.0, 0.0, 0.0, 0.0, 0.0, 0.0, 0.0, 0.0, 0.0, 0.01], "other_optical_frequencies_cm-1": [], "highest_polar_longitudinal_frequency_cm-1": 3665}, "structure": {"cell": {"a": 5.662, "b": 4.751, "c": 8.596, "beta": 90.47}, "sites": [["Fe", "2a", 0.2458, 0, 0.4737], ["H", "2a", 0.0804, 0.4263, 0.9465], ["H", "2a", 0.0866, 0.3939, 0.2861], ["H", "2a", 0.2536, 0.1203, 0.9115], ["H", "2a", 0.3571, 0.4511, 0.2976], ["H", "2a", 0.3925, 0.444, 0.9623], ["C", "2a", 0.2458, 0.3485, 0.8986], ["P", "2a", 0.2614, 0.4364, 0.697], ["O", "2a", 0.0533, 0.287, 0.6106], ["O", "2a", 0.2401, 0.3025, 0.2835], ["O", "2a", 0.2543, 0.7526, 0.6782], ["O", "2a", 0.4868, 0.2978, 0.6288]], "relaxed_in": "r²SCAN+rVV10", "starting_structure": "a calculated one from the Materials Project"}, "ground_state": {"method": "r²SCAN+rVV10", "program": "dft", "energy_above_hull_meV_per_atom": 44, "magnetic_order": "antiferromagnetic"}, "notes_on_the_results": {"notes": ["Light that passes straight through the layers has indices of 1.589 and 1.604, which differ by 0.015.", "For a field straight across the layers the static permittivity is 3.64. Of the 2.49 that the ions add to the mean permittivity, 0.26 comes from the vibration at 181 cm⁻¹ (kinetic energy 62% O and 24% H). The lowest vibration that adds 0.1 or more is at 126 cm⁻¹ (41% O, 30% C and 21% H), and adds 0.10. The polar vibrations' mean frequency, weighted by what each adds and taken over inverse squares, is 234 cm⁻¹. That leaves out those under 126 cm⁻¹, which together add only 0.08.", "The lowest optical vibration's kinetic energy is 41% O, 38% C and 19% H, and the highest one's 93% H.", "Where the gap without exact exchange is narrow or closed, as it is here, HSE06's electronic permittivity can be far off.", "A comparison in PBEsol, with a U of 3.5 eV on Fe, without dispersion forces, on the crystal relaxed again, gave no result. The electrons, or their response, did not reach self-consistency. That relaxation, and any run in PBEsol with phonons or Berry phases, count in this record's times, but not in its values.", "The remaining notes are on the crystal's structure and ground state.", "The crystal's relaxation began in space group Pc with 24 atoms in the primitive cell, and didn't keep that symmetry."]}, "run_times": {"this_property": ["r²SCAN+rVV10 finite-difference Γ-point phonons with their ground state (24 atoms, 96 k-points, spin-polarised): 1.9 h on 16 vCPUs (Intel Xeon).", "r²SCAN+rVV10 single point with Berry-phase polarisation, 145 runs (24 atoms, 280 k-points, spin-polarised): 39 s to 2.1 min each on 16 vCPUs, summing to 2.9 h.", "HSE06 single point (24 atoms, 36 k-points, spin-polarised): 2.6 min on 16 vCPUs (Intel Xeon).", "HSE06 DFPT permittivity and Born charges with their ground state (24 atoms, 36 k-points, further k-points of its own for the field's response, spin-polarised): 9.3 min on 32 vCPUs (Intel Xeon).", "PBEsol+U single point, 3 runs (spin-polarised): from 17 s (48 atoms, 20 k-points) to 28 s (24 atoms, 150 k-points) on 16 vCPUs (AMD EPYC), summing to 63 s.", "PBEsol+U search for the lowest filling of the orbitals (48 atoms, 6 k-points, spin-polarised, light settings): 83 s on 4 vCPUs (AMD EPYC).", "PBEsol+U relaxation, 3 runs (48 atoms, spin-polarised): from 27 s (20 k-points, 2 steps) to 3.1 min (20 k-points, 21 steps) on 16 vCPUs (AMD EPYC), summing to 5.0 min.", "PBEsol+U single point with band energies, 2 runs (24 atoms, 150 k-points, spin-polarised): 25 s (bands at 7 k-points) and 52 s (bands at 143 k-points) on 16 vCPUs (AMD EPYC).", "PBEsol+U DFPT Γ-point phonons, permittivity and Born charges with their ground state, with its SCF unconverged, 2 runs (24 atoms, 40 k-points, spin-polarised): 54 min to 1.9 h each on 16 vCPUs (Intel Xeon).", "Together these used 130 vCPU-hours."]}}